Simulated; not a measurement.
{"formula": "W5Si3", "space_group": "I4/mcm", "property": "Raman spectrum", "method": {"name": "harmonic modes at Γ, from force constants by perturbation theory in r²SCAN", "program": "The DFT code, with our own scripts for the modes and their symmetries", "known_error": "In our tests on 8 metals, half of 23 measured Raman lines were met within 2.1%, but three were 13 to 15% off."}, "notes": ["Only a few kinds of bond are examined in naming a mode's motion, so it may also stretch others.", "The lines' areas aren't calculated.", "The k-points can move a metal's low modes far: in our tests a denser mesh raised one by half in one metal, and made a large imaginary one real in another.", "The values leave out spin–orbit coupling."], "caution": "Some of these results are doubtful; see the notes after them.", "values": {"lines_allowed_by_symmetry": 15, "strongest_line_cm-1": null, "strongest_line_percent_of_area": null, "strongest_line_efficiency_1e-9_per_cm_per_sr": null, "total_efficiency_1e-9_per_cm_per_sr": null, "lines": [{"frequency_cm-1": 101, "symmetry": "Eg", "kinetic_energy_and_motion": "W 100%"}, {"frequency_cm-1": 118, "symmetry": "B1g", "kinetic_energy_and_motion": "W 93%"}, {"frequency_cm-1": 119, "symmetry": "Eg", "kinetic_energy_and_motion": "W 89%"}, {"frequency_cm-1": 129, "symmetry": "A1g", "kinetic_energy_and_motion": "W 96%"}, {"frequency_cm-1": 133, "symmetry": "Eg", "kinetic_energy_and_motion": "W 85%"}, {"frequency_cm-1": 136, "symmetry": "B1g", "kinetic_energy_and_motion": "W 100%"}, {"frequency_cm-1": 138, "symmetry": "B2g", "kinetic_energy_and_motion": "W 98%"}, {"frequency_cm-1": 168, "symmetry": "B2g", "kinetic_energy_and_motion": "W 100%"}, {"frequency_cm-1": 172, "symmetry": "A1g", "kinetic_energy_and_motion": "W 100%"}, {"frequency_cm-1": 254, "symmetry": "Eg", "kinetic_energy_and_motion": "Si 77%, W 23%; stretches W–Si"}, {"frequency_cm-1": 272, "symmetry": "B2g", "kinetic_energy_and_motion": "W 97%"}, {"frequency_cm-1": 387, "symmetry": "Eg", "kinetic_energy_and_motion": "Si 97%; stretches W–Si"}, {"frequency_cm-1": 402, "symmetry": "B1g", "kinetic_energy_and_motion": "Si 92%; stretches W–Si"}, {"frequency_cm-1": 433, "symmetry": "B2g", "kinetic_energy_and_motion": "Si 94%; stretches W–Si"}, {"frequency_cm-1": 434, "symmetry": "A1g", "kinetic_energy_and_motion": "Si 95%; stretches W–Si"}], "optical_modes_by_where_symmetry_allows_them": {"Raman": "3A1g + 3B1g + 4B2g + 5Eg", "infrared": "3A2u + 7Eu", "neither Raman nor infrared": "A1u + 4A2g + 2B1u + B2u"}}, "structure": {"cell": {"a": 9.618, "c": 4.941}, "sites": [["W", "4b", 0, 0.5, 0.25], ["W", "16k", 0.0755, 0.2236, 0], ["Si", "4a", 0, 0, 0.25], ["Si", "8h", 0.1678, 0.6678, 0]], "relaxed_in": "r²SCAN", "starting_structure": "a calculated one from the Materials Project"}, "ground_state": {"method": "r²SCAN", "program": "dft", "energy_above_hull_meV_per_atom": 20, "magnetic_order": "none"}, "notes_on_the_results": {"notes": ["In r²SCAN the crystal has no gap, so any laser would be in resonance.", "A separate calculation of its harmonic spectrum, by frozen waves, found no imaginary mode at its own wavevectors."]}, "run_times": {"this_property": ["r²SCAN DFPT Γ-point phonons with their ground state (16 atoms, 375 k-points): 16 min on 16 vCPUs (AMD EPYC)."]}}